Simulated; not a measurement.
{"material": "CuPd(110) on MgO(110) (rock salt structure)", "family": "metal films on oxides and halides", "design": {"metal": "CuPd(110)", "substrate": "MgO(110)"}, "interface": "CuPd(110) on MgO(110) (rock salt structure)", "metal_structure": "caesium chloride", "model": "A clean film on a clean face, at 0 K. It is strained to a common cell with at least six of its atoms to a layer, and never to a smaller one or a multiple of that, even where the two lattices match, so it usually meets the face at many different sites. The work of adhesion is the work to part them, or twice the metal's surface energy if that is less. The contact angle follows from it by the Young–Dupré equation.", "method": "r²SCAN+rVV10 with PAW at 450 eV, in the DFT code. The learned potential PET-MAD searched for the face's reconstruction and the film's placing, and DFT relaxed the lowest that it found, with the ceramic's lower half held and the film's outer layers rigid. There is no dipole correction. Each material's crystal and surface energy, and an insulator's band edges, were calculated once beforehand, and aren't among this design's timed runs.", "check_against_measurements": {"summary": "The work of adhesion was compared with published wetting, mostly read at second hand (Harding 1970, Ogino 1973, Li 1992, Gladkikh 2015, and others). Nearly all is of liquid drops, whose works were divided by 0.78, the median ratio of the liquids' measured tensions to the calculated surface energies. On 46 pairs, changes were 0.73 J/m² off, against 0.84 for predicting none, but changes of substrate alone were no better than predicting none, and Fe, Co and Ni on silica came out about 1 J/m² too low. So the least change is supported only for a change of metal. A single contact angle, fitted to all pairs, does better, at 0.60. Pairs that reacted in the laboratory were left out, though some are allowed here, such as Ti on MgO. The angle was not scored, and the height and the barrier are unchecked. Three pairs that were found later, on Y₂O₃ and BaTiO₃, were missed by 0.4 to 0.6 J/m², and leave those figures nearly as they are. Only 16 of the listed crystals were compared, so the rest are unchecked, as are films of Sb, Bi and compounds.", "properties": {"work of adhesion": {"bar": "missed, with an error in a change of 0.73 J/m² where at most 0.45 was allowed, and 73% of signs right where 80% were needed", "least_change_taken_as_resolved": "0.8 J/m²"}}, "failed": {"a work of adhesion's change between two substrates": "an error in a change of 0.68 J/m², against a bar of 0.45 and 0.60 for predicting no change"}}, "warnings": ["The film is perfectly ordered, and none of its elements is let gather at a face. Its contact angle is only formal."], "work_of_adhesion_J_per_m2": 2.03, "work_to_part_J_per_m2": 2.03, "work_to_part_before_sides_relax_J_per_m2": 2.36, "work_to_part_by_PET_MAD_J_per_m2": 1.65, "given_back_as_sides_relax_J_per_m2": {"film": 0.26, "ceramic": 0.06}, "contact_angle_degrees": 88, "metal_surface_energy_J_per_m2": 1.95, "ceramic_surface_energy_mean_of_both_faces_J_per_m2": 2.67, "first_layer_above_highest_ceramic_atom_angstrom": 2.16, "first_layer_to_nearest_ceramic_atom": {"Cu–O": {"least_angstrom": 1.96, "mean_angstrom": 2.47, "film_atoms": 3, "film_atoms_near_the_least": 2, "near_means_within_angstrom": 0.35}, "Cu–Mg": {"least_angstrom": 2.73, "mean_angstrom": 2.75, "film_atoms": 3, "film_atoms_near_the_least": 3, "near_means_within_angstrom": 0.35}, "Pd–O": {"least_angstrom": 2.2, "mean_angstrom": 2.84, "film_atoms": 3, "film_atoms_near_the_least": 1, "near_means_within_angstrom": 0.35}, "Pd–Mg": {"least_angstrom": 2.66, "mean_angstrom": 2.77, "film_atoms": 3, "film_atoms_near_the_least": 3, "near_means_within_angstrom": 0.35}}, "in_the_top_angstrom_of_a_cell_of_the_bare_face": "1 O and 1 Mg", "area_angstrom2": 37.3, "film_principal_strains": [0.0002, 0.0002], "angle_as_laid_between_film_shortest_in_plane_bond_and_face_shortest_repeat_degrees": 15.8, "k_mesh": [5, 4, 1], "electron_barrier_with_HSE06_edges_eV": 3.45, "ceramic_HSE06_gap_on_its_mesh_eV": 6.61, "barrier_range_over_the_middle_atoms_eV": 0.26, "barrier_definition": "The bulk's HSE06 conduction edge, lined up on the electrostatic potential at the slab's middle atoms, less the slab's r²SCAN+rVV10 Fermi level. The range is the span of those atoms' line-ups. That span is between single sites of a thin, relaxed slab, and isn't the mean's error. In 173 test designs the innermost atoms alone moved the mean by at most about 0.25 eV.", "bulk_HSE06_and_r2SCAN_edges_seconds_on_16_CPUs": 3, "crystals": ["CuPd is indexed in Pm-3m, with a = 2.966 Å, as DFT relaxed it. It started from the Crystallography Open Database's entry 9008813, which PET-MAD relaxed first."], "structure_relaxed_by_PET_MAD": {"cell_angstrom": [[2.966, 4.195, 0.0], [-5.933, 4.195, 0.0], [0.0, 0.0, 26.889]], "elements": ["O", "O", "O", "Mg", "Mg", "Mg", "O", "O", "O", "Mg", "Mg", "Mg", "O", "O", "O", "Mg", "Mg", "Mg", "O", "O", "O", "Mg", "Mg", "Mg", "O", "O", "O", "Mg", "Mg", "Mg", "O", "O", "O", "Mg", "Mg", "Mg", "Pd", "Pd", "Pd", "Cu", "Cu", "Cu", "Pd", "Pd", "Pd", "Cu", "Cu", "Cu", "Pd", "Pd", "Pd", "Cu", "Cu", "Cu", "Pd", "Pd", "Pd", "Cu", "Cu", "Cu"], "positions_angstrom": [[-2.969, 6.295, 5.5], [-0.003, 2.1, 5.5], [-2.969, 2.1, 5.5], [-2.969, 4.195, 5.569], [2.964, 4.195, 5.569], [-0.002, 4.195, 5.569], [-1.485, 4.196, 6.916], [-4.452, 4.196, 6.916], [1.481, 4.196, 6.916], [-1.484, 6.293, 6.87], [1.482, 2.097, 6.87], [-1.484, 2.097, 6.87], [-2.966, 6.293, 8.44], [-0.0, 2.098, 8.44], [-2.966, 2.098, 8.44], [-2.966, 4.195, 8.44], [0.0, 0.0, 8.44], [-0.0, 4.195, 8.44], [-1.484, 4.196, 9.898], [-4.449, 4.196, 9.893], [1.484, 4.195, 9.898], [-1.481, 6.292, 9.894], [1.483, 2.099, 9.894], [-1.483, 2.097, 9.895], [-2.966, 6.294, 11.416], [0.0, 2.105, 11.404], [0.0, 6.287, 11.404], [-2.962, 4.194, 11.422], [2.964, 4.198, 11.421], [0.0, 4.195, 11.445], [-1.495, 4.178, 12.813], [-4.45, 4.197, 12.777], [1.497, 4.212, 12.814], [-1.479, 6.315, 12.822], [1.48, 2.081, 12.825], [-1.483, 2.096, 12.83], [3.186, 6.658, 15.149], [-0.217, 5.929, 15.14], [-1.481, 8.39, 14.972], [1.831, 4.385, 14.773], [1.14, 8.203, 14.769], [0.006, 10.486, 15.198], [2.409, 3.547, 17.166], [1.475, 6.281, 17.197], [0.512, 8.995, 17.16], [2.949, 8.39, 17.09], [-1.088, 7.005, 17.206], [-1.92, 9.729, 17.206], [3.432, 6.97, 19.291], [-0.524, 5.572, 19.291], [-1.512, 8.369, 19.291], [1.948, 4.873, 19.291], [0.96, 7.669, 19.291], [-0.029, 10.466, 19.291], [2.443, 3.474, 21.388], [1.454, 6.271, 21.388], [0.465, 9.068, 21.388], [2.937, 8.369, 21.389], [-1.018, 6.97, 21.389], [-2.007, 9.767, 21.389]]}, "structure_relaxed_by_DFT": {"cell_angstrom": [[2.966, 4.195, 0.0], [-5.933, 4.195, 0.0], [0.0, 0.0, 26.889]], "elements": ["O", "O", "O", "Mg", "Mg", "Mg", "O", "O", "O", "Mg", "Mg", "Mg", "O", "O", "O", "Mg", "Mg", "Mg", "O", "O", "O", "Mg", "Mg", "Mg", "O", "O", "O", "Mg", "Mg", "Mg", "O", "O", "O", "Mg", "Mg", "Mg", "Pd", "Pd", "Pd", "Cu", "Cu", "Cu", "Pd", "Pd", "Pd", "Cu", "Cu", "Cu", "Pd", "Pd", "Pd", "Cu", "Cu", "Cu", "Pd", "Pd", "Pd", "Cu", "Cu", "Cu"], "positions_angstrom": [[-2.969, 6.295, 5.5], [-0.003, 2.1, 5.5], [-2.969, 2.1, 5.5], [-2.969, 4.195, 5.569], [2.964, 4.195, 5.569], [-0.002, 4.195, 5.569], [-1.485, 4.196, 6.916], [-4.452, 4.196, 6.916], [1.481, 4.196, 6.916], [-1.484, 6.293, 6.87], [1.482, 2.097, 6.87], [-1.484, 2.097, 6.87], [-2.966, 6.293, 8.44], [0.0, 2.098, 8.44], [-2.966, 2.098, 8.44], [-2.966, 4.195, 8.44], [0.0, 0.0, 8.44], [0.0, 4.195, 8.44], [-1.485, 4.195, 9.904], [-4.451, 4.195, 9.896], [1.483, 4.195, 9.904], [-1.483, 6.291, 9.883], [1.481, 2.098, 9.883], [-1.484, 2.097, 9.884], [-2.969, 6.292, 11.41], [-0.002, 2.104, 11.401], [-0.004, 6.285, 11.401], [-2.968, 4.192, 11.408], [2.962, 4.196, 11.408], [-0.003, 4.194, 11.432], [-1.501, 4.176, 12.8], [-4.453, 4.194, 12.754], [1.495, 4.211, 12.8], [-1.484, 6.315, 12.8], [1.477, 2.074, 12.8], [-1.487, 2.096, 12.805], [3.181, 6.649, 15.11], [-0.234, 5.926, 15.11], [-1.492, 8.385, 14.949], [1.813, 4.372, 14.729], [1.136, 8.204, 14.726], [-0.008, 10.481, 15.162], [2.411, 3.558, 17.106], [1.468, 6.279, 17.152], [0.519, 9.004, 17.106], [2.948, 8.379, 17.041], [-1.09, 7.025, 17.163], [-1.913, 9.74, 17.164], [3.436, 6.975, 19.22], [-0.519, 5.577, 19.22], [-1.508, 8.374, 19.22], [1.953, 4.878, 19.22], [0.964, 7.674, 19.22], [-0.024, 10.471, 19.22], [2.448, 3.479, 21.318], [1.459, 6.276, 21.318], [0.47, 9.073, 21.318], [2.942, 8.374, 21.318], [-1.013, 6.975, 21.318], [-2.002, 9.772, 21.318]]}, "run_times": ["search of a film's placings with PET-MAD (60 atoms): 36 s on 16 vCPUs (AMD EPYC).", "r²SCAN+rVV10 relaxation of a slab, 5 runs (24 to 60 atoms): 51 to 232 s each on 16 vCPUs (AMD EPYC, Intel Xeon).", "r²SCAN+rVV10 levels of a slab (60 atoms): 42 s on 16 vCPUs (AMD EPYC)."]}